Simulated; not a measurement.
{"formula": "Rb3Pa2USe6", "space_group": "C2/m", "property": "band gap", "method": {"name": "HSE06, without phonons or spin–orbit coupling", "program": "dft", "known_error": "In our tests HSE06 left no gap in two magnets that are measured to have one of about 1 eV or more."}, "notes": ["The calculation keeps the crystal's symmetry, so it could miss a gap that needs orbitals or charges to order, or atoms to pair.", "The remaining notes are on the crystal's structure and ground state.", "Few compounds of Pa have been made, so a missing competing phase is likelier than usual.", "A partly filled 5f shell has several states in r²SCAN, and a calculation can end in one that is up to 0.1 eV per atom above the lowest, with another gap and another ranking of the magnetic orders.", "The ground state's moments on protactinium and uranium are the spins alone, without the orbital moments that spin–orbit coupling brings. The real moments on protactinium and uranium, and their order, may be quite different, or they may vanish.", "r²SCAN puts the filled 5f levels of protactinium and uranium too high and the empty ones too low, which can close a gap.", "r²SCAN+rVV10 can give a metal moments that are too large, or that the real one lacks, and can choose the wrong order."], "caution": "The crystal's structure or ground state is in some doubt; see the notes after the results.", "values": {"band_gap_eV": 0.0}, "structure": {"cell": {"a": 7.259, "b": 12.508, "c": 8.442, "beta": 106.5}, "sites": [["Rb", "2a", 0, 0, 0], ["Rb", "4g", 0, 0.3339, 0], ["Pa", "4h", 0, 0.1661, 0.5], ["U", "2d", 0, 0.5, 0.5], ["Se", "4i", 0.2327, 0, 0.7063], ["Se", "8j", 0.2368, 0.3316, 0.7056]], "relaxed_in": "r²SCAN+rVV10", "starting_structure": "a calculated one from the Alexandria database"}, "ground_state": {"method": "r²SCAN+rVV10", "program": "dft", "energy_above_hull_meV_per_atom": 22, "band_gap_eV": 0.0, "band_gap_with_spin_orbit_eV": 0.0, "magnetic_order": "antiferromagnetic", "kind_of_order_is_decided_in_this_method": false}, "notes_on_the_results": {"notes": ["The remaining notes are on the crystal's structure and ground state.", "The magnetic order is undecided, since the lowest states are too close to rank with confidence."]}, "run_times": {"this_property": ["HSE06 single point with band energies, 2 runs (24 atoms, 16 k-points, bands at 10 k-points, spin-polarised): 73 min to 3.5 h each on 32 vCPUs (Intel Xeon).", "PBEsol+U single point, 3 runs (24 atoms, 4 k-points, spin-polarised): 26 s to 1.7 min each on 4 vCPUs (AMD EPYC), summing to 3.0 min.", "PBEsol+U search for the lowest filling of the orbitals (24 atoms, 4 k-points, spin-polarised, light settings): 10 min on 4 vCPUs (AMD EPYC).", "HSE06 single point with band energies, with its SCF unconverged, 4 runs (24 atoms, 16 k-points, bands at 10 k-points, spin-polarised): 3.0 to 6.4 min each on 32 vCPUs (AMD EPYC), summing to 18 min.", "Together these used 163 vCPU-hours."]}}